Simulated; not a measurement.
{"material": "amorphous Zr₁O₁.₂₂N₀.₅₂ on 4H-SiC", "family": "amorphous insulators on GaN and silicon carbide", "design": {"channel": "4H-SiC", "host": "Zr", "guest": "Zr", "share": 0.3, "nitrogen": 0.3}, "what": "one periodic stack of partly crystallised Zr₁O₁.₂₂N₀.₅₂ and 4H-SiC(0001), with two interfaces", "formula": "Zr36C120H24N22O51Si120", "method": "Quenched from the melt with the learned potential PET-MAD, and partly relaxed in r²SCAN with the channel's inner planes held. The barriers use this stack's line-up, HSE06 edges for the channel, and dielectric-dependent PBE0 edges for the vibrating glass. The channel is two mirrored halves, whose backs are capped with hydrogen and face each other across a gap.", "check_against_measurements": {"summary": "Barriers for holes were compared with 18 photoemission values from three groups, mostly of simple oxides on GaN. A change of insulator within one group's values was 0.63 eV off, against 1.03 eV for predicting no change, but among the metal oxides alone it was hardly better than predicting no change. Barriers for electrons failed the same check (1.6 eV off, no better than no change), and oxynitrides, the interface's own dipole and the other properties are unchecked.", "properties": {"barrier for holes": {"bar": "missed, with an error in a change of 0.63 eV, where 0.5 was allowed and predicting no change gives 1.03", "least_change_taken_as_resolved": "0.65 eV"}}, "failed": {"barrier for electrons": "an error in a change of 1.63 eV, against a bar of 0.50 and 1.60 for predicting no change"}}, "known_limit": "Against 12 measured cases on GaN and SiC, ten of this method's conduction edges were within about 0.8 eV, as often high as low. MgO's was about 3 eV too low, and that of an oxide of Al and Ti 1.5 eV too high. So a change in the barrier for electrons between insulators was no better than predicting none.", "caveats": ["By our own rule, a cell is partly crystallised if its cations' strongest Bragg peak is over half a perfect crystal's. Glassy ones have 0.15 to 0.4 of it, and some lie between.", "The hybrid's gaps of these glasses can miss those of real films by about 2 eV either way. Silica's is 9.9 eV against a measured 8.9 (Afanas'ev and Stesmans, 2000), and MgO's barriers on GaN are 2.3 eV for holes and 0.1 for electrons, against a measured 1.2 and 2.8 (Supardan and colleagues, 2019)."], "quench_ps": 13.8, "partly_crystallised": true, "strongest_bragg_peak_of_the_cations": 0.518, "barriers_ev": {"electrons": -0.628, "holes": 1.433}, "r2scan_gap_at_one_k_point_ev": 1.96, "largest_force_left_ev_angstrom": 0.114, "structure_from_learned_potential": {"lattice_angstrom": [[9.228, 5.328, 0.0], [-9.228, 5.328, 0.0], [0.0, 0.0, 44.064]], "sites_fractional": [["Si", 0.9976, 0.5, 0.6237], ["Si", 0.1704, 0.8339, 0.6224], ["Si", 0.998, 0.9982, 0.6229], ["Si", 0.1664, 0.3308, 0.6227], ["Si", 0.3286, 0.6591, 0.6223], ["Si", 0.3357, 0.168, 0.6218], ["Si", 0.4996, 0.4964, 0.6237], ["Si", 0.6674, 0.8355, 0.6211], ["Si", 0.5007, 0.9972, 0.6216], ["Si", 0.6649, 0.3299, 0.6224], ["Si", 0.8295, 0.6656, 0.6241], ["Si", 0.8333, 0.1678, 0.6219], ["C", 0.1654, 0.6651, 0.6081], ["C", 0.3344, 0.0006, 0.6082], ["C", 0.1664, 0.1649, 0.6084], ["C", 0.3327, 0.496, 0.6085], ["C", 0.4969, 0.8283, 0.6079], ["C", 0.5003, 0.3327, 0.6076], ["C", 0.6649, 0.666, 0.6085], ["C", 0.8339, 0.0009, 0.6074], ["C", 0.6662, 0.1649, 0.6077], ["C", 0.8315, 0.4993, 0.6089], ["C", 0.0001, 0.8316, 0.6091], ["C", 0.0012, 0.3348, 0.6087], ["Si", 0.166, 0.6662, 0.5651], ["Si", 0.3333, 0.0002, 0.5649], ["Si", 0.1666, 0.1666, 0.5651], ["Si", 0.3333, 0.4992, 0.5652], ["Si", 0.4992, 0.8321, 0.5649], ["Si", 0.5001, 0.3335, 0.565], ["Si", 0.6664, 0.6663, 0.5653], ["Si", 0.8335, 0.0001, 0.5647], ["Si", 0.6666, 0.1665, 0.5649], ["Si", 0.8331, 0.5001, 0.5655], ["Si", 0.9998, 0.8327, 0.5655], ["Si", 0.0004, 0.3339, 0.5653], ["C", 0.1667, 0.5, 0.5506], ["C", 0.3333, 0.8333, 0.5506], ["C", 0.1667, 1.0, 0.5506], ["C", 0.3333, 0.3333, 0.5506], ["C", 0.5, 0.6667, 0.5506], ["C", 0.5, 0.1667, 0.5506], ["C", 0.6667, 0.5, 0.5506], ["C", 0.8333, 0.8333, 0.5506], ["C", 0.6667, 1.0, 0.5506], ["C", 0.8333, 0.3333, 0.5506], ["C", 0.0, 0.6667, 0.5506], ["C", 0.0, 0.1667, 0.5506], ["Si", 0.1667, 0.5, 0.5076], ["Si", 0.3333, 0.8333, 0.5076], ["Si", 0.1667, 1.0, 0.5076], ["Si", 0.3333, 0.3333, 0.5076], ["Si", 0.5, 0.6667, 0.5076], ["Si", 0.5, 0.1667, 0.5076], ["Si", 0.6667, 0.5, 0.5076], ["Si", 0.8333, 0.8333, 0.5076], ["Si", 0.6667, 1.0, 0.5076], ["Si", 0.8333, 0.3333, 0.5076], ["Si", 0.0, 0.6667, 0.5076], ["Si", 0.0, 0.1667, 0.5076], ["C", 0.1667, 0.6667, 0.4933], ["C", 0.3333, 0.0, 0.4933], ["C", 0.1667, 0.1667, 0.4933], ["C", 0.3333, 0.5, 0.4933], ["C", 0.5, 0.8333, 0.4933], ["C", 0.5, 0.3333, 0.4933], ["C", 0.6667, 0.6667, 0.4933], ["C", 0.8333, 0.0, 0.4933], ["C", 0.6667, 0.1667, 0.4933], ["C", 0.8333, 0.5, 0.4933], ["C", 0.0, 0.8333, 0.4933], ["C", 0.0, 0.3333, 0.4933], ["Si", 0.1667, 0.6667, 0.4505], ["Si", 0.3333, 0.0, 0.4505], ["Si", 0.1667, 0.1667, 0.4505], ["Si", 0.3333, 0.5, 0.4505], ["Si", 0.5, 0.8333, 0.4505], ["Si", 0.5, 0.3333, 0.4505], ["Si", 0.6667, 0.6667, 0.4505], ["Si", 0.8333, 0.0, 0.4505], ["Si", 0.6667, 0.1667, 0.4505], ["Si", 0.8333, 0.5, 0.4505], ["Si", 0.0, 0.8333, 0.4505], ["Si", 0.0, 0.3333, 0.4505], ["C", 1.0, 0.5, 0.4363], ["C", 0.1667, 0.8333, 0.4363], ["C", 0.0, 0.0, 0.4363], ["C", 0.1667, 0.3333, 0.4363], ["C", 0.3333, 0.6667, 0.4363], ["C", 0.3333, 0.1667, 0.4363], ["C", 0.5, 0.5, 0.4363], ["C", 0.6667, 0.8333, 0.4363], ["C", 0.5, 1.0, 0.4363], ["C", 0.6667, 0.3333, 0.4363], ["C", 0.8333, 0.6667, 0.4363], ["C", 0.8333, 0.1667, 0.4363], ["Si", 1.0, 0.5, 0.3934], ["Si", 0.1667, 0.8333, 0.3934], ["Si", 0.0, 0.0, 0.3934], ["Si", 0.1667, 0.3333, 0.3934], ["Si", 0.3333, 0.6667, 0.3934], ["Si", 0.3333, 0.1667, 0.3934], ["Si", 0.5, 0.5, 0.3934], ["Si", 0.6667, 0.8333, 0.3934], ["Si", 0.5, 1.0, 0.3934], ["Si", 0.6667, 0.3333, 0.3934], ["Si", 0.8333, 0.6667, 0.3934], ["Si", 0.8333, 0.1667, 0.3934], ["C", 0.1667, 0.6667, 0.379], ["C", 0.3333, 0.0, 0.379], ["C", 0.1667, 0.1667, 0.379], ["C", 0.3333, 0.5, 0.379], ["C", 0.5, 0.8333, 0.379], ["C", 0.5, 0.3333, 0.379], ["C", 0.6667, 0.6667, 0.379], ["C", 0.8333, 0.0, 0.379], ["C", 0.6667, 0.1667, 0.379], ["C", 0.8333, 0.5, 0.379], ["C", 0.0, 0.8333, 0.379], ["C", 0.0, 0.3333, 0.379], ["H", 0.1667, 0.6667, 0.3548], ["H", 0.3333, 0.0, 0.3548], ["H", 0.1667, 0.1667, 0.3548], ["H", 0.3333, 0.5, 0.3548], ["H", 0.5, 0.8333, 0.3548], ["H", 0.5, 0.3333, 0.3548], ["H", 0.6667, 0.6667, 0.3548], ["H", 0.8333, 0.0, 0.3548], ["H", 0.6667, 0.1667, 0.3548], ["H", 0.8333, 0.5, 0.3548], ["H", 0.0, 0.8333, 0.3548], ["H", 0.0, 0.3333, 0.3548], ["Si", 0.9995, 0.5038, 0.999], ["Si", 0.1666, 0.8404, 0.0011], ["Si", 0.9995, 0.0034, 1.0], ["Si", 0.1652, 0.3367, 0.0001], ["Si", 0.3319, 0.6753, 0.9993], ["Si", 0.3336, 0.1731, 0.999], ["Si", 0.5019, 0.5047, 0.9989], ["Si", 0.6642, 0.8367, 0.999], ["Si", 0.5008, 0.0053, 0.0], ["Si", 0.6673, 0.3372, 0.0004], ["Si", 0.8348, 0.6708, 0.0005], ["Si", 0.833, 0.1716, 0.9994], ["C", 0.1655, 0.6712, 0.0144], ["C", 0.3347, 0.0071, 0.0138], ["C", 0.167, 0.1708, 0.014], ["C", 0.3335, 0.5054, 0.013], ["C", 0.4998, 0.8376, 0.0141], ["C", 0.4998, 0.3375, 0.0139], ["C", 0.6668, 0.671, 0.0138], ["C", 0.8315, 0.0027, 0.0132], ["C", 0.6669, 0.1704, 0.0143], ["C", 0.8337, 0.5034, 0.0141], ["C", 0.9993, 0.8376, 0.0148], ["C", 0.0002, 0.3371, 0.0141], ["Si", 0.1665, 0.6671, 0.057], ["Si", 0.3338, 0.0016, 0.0569], ["Si", 0.1669, 0.1675, 0.057], ["Si", 0.3334, 0.501, 0.0565], ["Si", 0.5, 0.8338, 0.057], ["Si", 0.4997, 0.334, 0.0569], ["Si", 0.6665, 0.6674, 0.0568], ["Si", 0.8327, 0.0002, 0.0566], ["Si", 0.6668, 0.1672, 0.057], ["Si", 0.8336, 0.5005, 0.057], ["Si", 0.9997, 0.8339, 0.0573], ["Si", 0.0001, 0.334, 0.0569], ["C", 0.1667, 0.5, 0.0713], ["C", 0.3333, 0.8333, 0.0713], ["C", 0.1667, 1.0, 0.0713], ["C", 0.3333, 0.3333, 0.0713], ["C", 0.5, 0.6667, 0.0713], ["C", 0.5, 0.1667, 0.0713], ["C", 0.6667, 0.5, 0.0713], ["C", 0.8333, 0.8333, 0.0713], ["C", 0.6667, 1.0, 0.0713], ["C", 0.8333, 0.3333, 0.0713], ["C", 0.0, 0.6667, 0.0713], ["C", 0.0, 0.1667, 0.0713], ["Si", 0.1667, 0.5, 0.1143], ["Si", 0.3333, 0.8333, 0.1143], ["Si", 0.1667, 1.0, 0.1143], ["Si", 0.3333, 0.3333, 0.1143], ["Si", 0.5, 0.6667, 0.1143], ["Si", 0.5, 0.1667, 0.1143], ["Si", 0.6667, 0.5, 0.1143], ["Si", 0.8333, 0.8333, 0.1143], ["Si", 0.6667, 1.0, 0.1143], ["Si", 0.8333, 0.3333, 0.1143], ["Si", 0.0, 0.6667, 0.1143], ["Si", 0.0, 0.1667, 0.1143], ["C", 0.1667, 0.6667, 0.1286], ["C", 0.3333, 0.0, 0.1286], ["C", 0.1667, 0.1667, 0.1286], ["C", 0.3333, 0.5, 0.1286], ["C", 0.5, 0.8333, 0.1286], ["C", 0.5, 0.3333, 0.1286], ["C", 0.6667, 0.6667, 0.1286], ["C", 0.8333, 0.0, 0.1286], ["C", 0.6667, 0.1667, 0.1286], ["C", 0.8333, 0.5, 0.1286], ["C", 0.0, 0.8333, 0.1286], ["C", 0.0, 0.3333, 0.1286], ["Si", 0.1667, 0.6667, 0.1714], ["Si", 0.3333, 0.0, 0.1714], ["Si", 0.1667, 0.1667, 0.1714], ["Si", 0.3333, 0.5, 0.1714], ["Si", 0.5, 0.8333, 0.1714], ["Si", 0.5, 0.3333, 0.1714], ["Si", 0.6667, 0.6667, 0.1714], ["Si", 0.8333, 0.0, 0.1714], ["Si", 0.6667, 0.1667, 0.1714], ["Si", 0.8333, 0.5, 0.1714], ["Si", 0.0, 0.8333, 0.1714], ["Si", 0.0, 0.3333, 0.1714], ["C", 1.0, 0.5, 0.1856], ["C", 0.1667, 0.8333, 0.1856], ["C", 0.0, 0.0, 0.1856], ["C", 0.1667, 0.3333, 0.1856], ["C", 0.3333, 0.6667, 0.1856], ["C", 0.3333, 0.1667, 0.1856], ["C", 0.5, 0.5, 0.1856], ["C", 0.6667, 0.8333, 0.1856], ["C", 0.5, 1.0, 0.1856], ["C", 0.6667, 0.3333, 0.1856], ["C", 0.8333, 0.6667, 0.1856], ["C", 0.8333, 0.1667, 0.1856], ["Si", 1.0, 0.5, 0.2286], ["Si", 0.1667, 0.8333, 0.2286], ["Si", 0.0, 0.0, 0.2286], ["Si", 0.1667, 0.3333, 0.2286], ["Si", 0.3333, 0.6667, 0.2286], ["Si", 0.3333, 0.1667, 0.2286], ["Si", 0.5, 0.5, 0.2286], ["Si", 0.6667, 0.8333, 0.2286], ["Si", 0.5, 1.0, 0.2286], ["Si", 0.6667, 0.3333, 0.2286], ["Si", 0.8333, 0.6667, 0.2286], ["Si", 0.8333, 0.1667, 0.2286], ["C", 0.1667, 0.6667, 0.2429], ["C", 0.3333, 0.0, 0.2429], ["C", 0.1667, 0.1667, 0.2429], ["C", 0.3333, 0.5, 0.2429], ["C", 0.5, 0.8333, 0.2429], ["C", 0.5, 0.3333, 0.2429], ["C", 0.6667, 0.6667, 0.2429], ["C", 0.8333, 0.0, 0.2429], ["C", 0.6667, 0.1667, 0.2429], ["C", 0.8333, 0.5, 0.2429], ["C", 0.0, 0.8333, 0.2429], ["C", 0.0, 0.3333, 0.2429], ["H", 0.1667, 0.6667, 0.2672], ["H", 0.3333, 0.0, 0.2672], ["H", 0.1667, 0.1667, 0.2672], ["H", 0.3333, 0.5, 0.2672], ["H", 0.5, 0.8333, 0.2672], ["H", 0.5, 0.3333, 0.2672], ["H", 0.6667, 0.6667, 0.2672], ["H", 0.8333, 0.0, 0.2672], ["H", 0.6667, 0.1667, 0.2672], ["H", 0.8333, 0.5, 0.2672], ["H", 0.0, 0.8333, 0.2672], ["H", 0.0, 0.3333, 0.2672], ["O", 0.334, 0.1864, 0.961], ["O", 0.3128, 0.815, 0.903], ["O", 0.8255, 0.8382, 0.9011], ["Zr", 0.2159, 0.1628, 0.808], ["Zr", 0.5236, 0.3369, 0.6889], ["Zr", 0.0013, 0.6838, 0.6838], ["N", 0.7713, 0.8729, 0.7844], ["N", 0.584, 0.4726, 0.7864], ["Zr", 0.1281, 0.6889, 0.9362], ["Zr", 0.3012, 0.0356, 0.744], ["Zr", 0.6488, 0.6742, 0.6873], ["O", 0.1116, 0.9565, 0.7196], ["N", 0.3298, 0.6873, 0.9597], ["O", 0.8834, 0.2299, 0.8404], ["N", 0.8256, 0.6713, 0.6637], ["O", 0.2635, 0.4931, 0.8552], ["O", 0.0313, 0.0516, 0.8389], ["O", 0.1667, 0.3278, 0.6612], ["N", 0.3798, 0.1303, 0.7887], ["Zr", 0.9348, 0.8717, 0.753], ["Zr", 0.5218, 0.3246, 0.9327], ["N", 0.2657, 0.3603, 0.7892], ["N", 0.0005, 0.5081, 0.6634], ["Zr", 0.0875, 0.2897, 0.7571], ["Zr", 0.8215, 0.5361, 0.8747], ["Zr", 0.8357, 0.0231, 0.6875], ["O", 0.4951, 0.9785, 0.6583], ["N", 0.5073, 0.5086, 0.9593], ["O", 0.0173, 0.5505, 0.8478], ["O", 0.8365, 0.1838, 0.9626], ["N", 0.4961, 0.6719, 0.9057], ["N", 0.228, 0.8422, 0.7715], ["Zr", 0.4924, 0.8672, 0.9309], ["Zr", 0.6933, 0.6818, 0.9346], ["Zr", 0.3342, 0.5201, 0.9367], ["O", 0.8339, 0.1673, 0.659], ["O", 0.5772, 0.0055, 0.776], ["N", 0.1089, 0.5098, 0.7877], ["Zr", 0.1164, 0.448, 0.6909], ["Zr", 0.6987, 0.1516, 0.8679], ["O", 0.5034, 0.0017, 0.9629], ["O", 0.6518, 0.8288, 0.9608], ["O", 0.164, 0.8455, 0.9642], ["O", 0.1825, 0.8323, 0.6606], ["N", 0.7885, 0.848, 0.7214], ["Zr", 0.1642, 0.1332, 0.6887], ["O", 0.6424, 0.9793, 0.8968], ["O", 0.3333, 0.3386, 0.9103], ["O", 0.8691, 0.6836, 0.7804], ["Zr", 0.6982, 0.6778, 0.8073], ["N", 0.0002, 0.5063, 0.9602], ["N", 0.8272, 0.71, 0.8477], ["O", 0.41, 0.9798, 0.7184], ["O", 0.7519, 0.3522, 0.783], ["Zr", 0.5556, 0.2921, 0.8129], ["O", 0.3397, 0.1769, 0.6601], ["Zr", 0.7348, 0.503, 0.7515], ["N", 0.5955, 0.5208, 0.7224], ["O", 0.8194, 0.337, 0.8967], ["N", 0.4704, 0.6657, 0.7765], ["Zr", 0.362, 0.0964, 0.8706], ["Zr", 0.1377, 0.1445, 0.9313], ["O", 0.6596, 0.3354, 0.9633], ["O", 0.3349, 0.7532, 0.8319], ["Zr", 0.4358, 0.4634, 0.8721], ["O", 0.6769, 0.8489, 0.6591], ["O", 0.1537, 0.5199, 0.9098], ["O", 0.2032, 0.9274, 0.8444], ["Zr", 0.9466, 0.3278, 0.9301], ["Zr", 0.6177, 0.8561, 0.7501], ["O", 0.5413, 0.6365, 0.8416], ["O", 0.1661, 0.3359, 0.9617], ["O", 0.9363, 0.6482, 0.7292], ["O", 0.9593, 0.3723, 0.7304], ["Zr", 0.6636, 0.8095, 0.8737], ["N", 0.0591, 0.0813, 0.7747], ["N", 0.6396, 0.5032, 0.9002], ["O", 0.0258, 0.1789, 0.7127], ["O", 0.5014, 0.7497, 0.7111], ["O", 0.7091, 0.9611, 0.8419], ["O", 0.6588, 0.3119, 0.7255], ["O", 0.7116, 0.0491, 0.7217], ["Zr", 0.308, 0.5652, 0.8089], ["O", 0.3481, 0.2314, 0.7213], ["O", 0.7368, 0.3773, 0.842], ["N", 0.9972, 0.0067, 0.662], ["O", 0.0137, 0.2011, 0.9107], ["Zr", 0.2065, 0.6459, 0.8702], ["O", 0.2464, 0.4407, 0.7285], ["Zr", 0.4287, 0.4808, 0.7534], ["Zr", 0.919, 0.3963, 0.8145], ["Zr", 0.3992, 0.9387, 0.8047], ["O", 0.6515, 0.3168, 0.6593], ["O", 0.0094, 0.0118, 0.9631], ["Zr", 0.3856, 0.8259, 0.6885], ["O", 0.1856, 0.6608, 0.7114], ["O", 0.8337, 0.6772, 0.9632], ["O", 0.3126, 0.6439, 0.66], ["O", 0.8932, 0.2141, 0.7819], ["O", 0.5151, 0.1725, 0.9025], ["O", 0.0162, 0.6976, 0.895], ["N", 0.5048, 0.4904, 0.6628], ["Zr", 0.0158, 0.88, 0.8666], ["Zr", 0.8761, 0.0539, 0.8115], ["N", 0.3981, 0.2817, 0.846], ["Zr", 0.7533, 0.2171, 0.7461], ["Zr", 0.107, 0.6484, 0.7543], ["N", 0.5179, 0.0928, 0.8407], ["O", 0.1699, 0.0287, 0.898]]}, "structure_after_r2scan": {"lattice_angstrom": [[9.228, 5.328, 0.0], [-9.228, 5.328, 0.0], [0.0, 0.0, 44.064]], "sites_fractional": [["Si", 0.9985, 0.4983, 0.6233], ["Si", 0.1705, 0.8321, 0.6221], ["Si", 0.9987, 0.997, 0.6227], ["Si", 0.1669, 0.3305, 0.6227], ["Si", 0.3308, 0.6601, 0.6214], ["Si", 0.3356, 0.1665, 0.6215], ["Si", 0.5001, 0.4948, 0.6234], ["Si", 0.6673, 0.8336, 0.6208], ["Si", 0.5007, 0.9953, 0.6219], ["Si", 0.6655, 0.3286, 0.6221], ["Si", 0.8305, 0.6643, 0.6237], ["Si", 0.834, 0.1668, 0.622], ["C", 0.166, 0.6643, 0.6077], ["C", 0.3349, 0.9994, 0.6083], ["C", 0.1669, 0.1645, 0.6084], ["C", 0.3333, 0.4952, 0.6083], ["C", 0.4986, 0.8287, 0.6074], ["C", 0.5006, 0.3309, 0.6074], ["C", 0.6655, 0.665, 0.6083], ["C", 0.8341, 0.9998, 0.6075], ["C", 0.6666, 0.1634, 0.6079], ["C", 0.8319, 0.4978, 0.6087], ["C", 0.0009, 0.8308, 0.6089], ["C", 0.0014, 0.3331, 0.6085], ["Si", 0.166, 0.666, 0.565], ["Si", 0.3335, 0.9999, 0.565], ["Si", 0.1666, 0.1664, 0.5651], ["Si", 0.3334, 0.4989, 0.5651], ["Si", 0.4997, 0.8323, 0.5647], ["Si", 0.5001, 0.3331, 0.5648], ["Si", 0.6663, 0.666, 0.5652], ["Si", 0.8336, 0.0001, 0.5648], ["Si", 0.6666, 0.166, 0.565], ["Si", 0.8331, 0.4998, 0.5654], ["Si", 1.0, 0.8326, 0.5654], ["Si", 0.0004, 0.3336, 0.5652], ["C", 0.1667, 0.5, 0.5506], ["C", 0.3333, 0.8333, 0.5506], ["C", 0.1667, 1.0, 0.5506], ["C", 0.3333, 0.3333, 0.5506], ["C", 0.5, 0.6667, 0.5506], ["C", 0.5, 0.1667, 0.5506], ["C", 0.6667, 0.5, 0.5506], ["C", 0.8333, 0.8333, 0.5506], ["C", 0.6667, 1.0, 0.5506], ["C", 0.8333, 0.3333, 0.5506], ["C", 0.0, 0.6667, 0.5506], ["C", 0.0, 0.1667, 0.5506], ["Si", 0.1667, 0.5, 0.5076], ["Si", 0.3333, 0.8333, 0.5076], ["Si", 0.1667, 1.0, 0.5076], ["Si", 0.3333, 0.3333, 0.5076], ["Si", 0.5, 0.6667, 0.5076], ["Si", 0.5, 0.1667, 0.5076], ["Si", 0.6667, 0.5, 0.5076], ["Si", 0.8333, 0.8333, 0.5076], ["Si", 0.6667, 1.0, 0.5076], ["Si", 0.8333, 0.3333, 0.5076], ["Si", 0.0, 0.6667, 0.5076], ["Si", 0.0, 0.1667, 0.5076], ["C", 0.1667, 0.6667, 0.4933], ["C", 0.3333, 0.0, 0.4933], ["C", 0.1667, 0.1667, 0.4933], ["C", 0.3333, 0.5, 0.4933], ["C", 0.5, 0.8333, 0.4933], ["C", 0.5, 0.3333, 0.4933], ["C", 0.6667, 0.6667, 0.4933], ["C", 0.8333, 0.0, 0.4933], ["C", 0.6667, 0.1667, 0.4933], ["C", 0.8333, 0.5, 0.4933], ["C", 0.0, 0.8333, 0.4933], ["C", 0.0, 0.3333, 0.4933], ["Si", 0.1667, 0.6667, 0.4505], ["Si", 0.3333, 0.0, 0.4505], ["Si", 0.1667, 0.1667, 0.4505], ["Si", 0.3333, 0.5, 0.4505], ["Si", 0.5, 0.8333, 0.4505], ["Si", 0.5, 0.3333, 0.4505], ["Si", 0.6667, 0.6667, 0.4505], ["Si", 0.8333, 0.0, 0.4505], ["Si", 0.6667, 0.1667, 0.4505], ["Si", 0.8333, 0.5, 0.4505], ["Si", 0.0, 0.8333, 0.4505], ["Si", 0.0, 0.3333, 0.4505], ["C", 1.0, 0.5, 0.4363], ["C", 0.1667, 0.8333, 0.4363], ["C", 0.0, 0.0, 0.4363], ["C", 0.1667, 0.3333, 0.4363], ["C", 0.3333, 0.6667, 0.4363], ["C", 0.3333, 0.1667, 0.4363], ["C", 0.5, 0.5, 0.4363], ["C", 0.6667, 0.8333, 0.4363], ["C", 0.5, 1.0, 0.4363], ["C", 0.6667, 0.3333, 0.4363], ["C", 0.8333, 0.6667, 0.4363], ["C", 0.8333, 0.1667, 0.4363], ["Si", 1.0, 0.5, 0.3934], ["Si", 0.1667, 0.8333, 0.3934], ["Si", 0.0, 0.0, 0.3934], ["Si", 0.1667, 0.3333, 0.3934], ["Si", 0.3333, 0.6667, 0.3934], ["Si", 0.3333, 0.1667, 0.3934], ["Si", 0.5, 0.5, 0.3934], ["Si", 0.6667, 0.8333, 0.3934], ["Si", 0.5, 1.0, 0.3934], ["Si", 0.6667, 0.3333, 0.3934], ["Si", 0.8333, 0.6667, 0.3934], ["Si", 0.8333, 0.1667, 0.3934], ["C", 0.1667, 0.6667, 0.379], ["C", 0.3333, 0.0, 0.379], ["C", 0.1667, 0.1667, 0.379], ["C", 0.3333, 0.5, 0.379], ["C", 0.5, 0.8333, 0.379], ["C", 0.5, 0.3333, 0.379], ["C", 0.6667, 0.6667, 0.379], ["C", 0.8333, 0.0, 0.379], ["C", 0.6667, 0.1667, 0.379], ["C", 0.8333, 0.5, 0.379], ["C", 0.0, 0.8333, 0.379], ["C", 0.0, 0.3333, 0.379], ["H", 0.1667, 0.6667, 0.3548], ["H", 0.3333, 0.0, 0.3548], ["H", 0.1667, 0.1667, 0.3548], ["H", 0.3333, 0.5, 0.3548], ["H", 0.5, 0.8333, 0.3548], ["H", 0.5, 0.3333, 0.3548], ["H", 0.6667, 0.6667, 0.3548], ["H", 0.8333, 0.0, 0.3548], ["H", 0.6667, 0.1667, 0.3548], ["H", 0.8333, 0.5, 0.3548], ["H", 0.0, 0.8333, 0.3548], ["H", 0.0, 0.3333, 0.3548], ["Si", 0.9983, 0.5008, 0.9988], ["Si", 0.166, 0.8375, 0.0009], ["Si", 0.9991, 0.0007, 0.9999], ["Si", 0.1639, 0.333, 0.9999], ["Si", 0.3315, 0.6728, 0.9991], ["Si", 0.3328, 0.1696, 0.9992], ["Si", 0.5025, 0.502, 0.9987], ["Si", 0.6641, 0.8344, 0.9988], ["Si", 0.5004, 0.0031, 0.0001], ["Si", 0.6671, 0.3348, 0.0005], ["Si", 0.8349, 0.6689, 0.0004], ["Si", 0.8324, 0.1686, 0.9995], ["C", 0.165, 0.6688, 0.0141], ["C", 0.334, 0.004, 0.0138], ["C", 0.1663, 0.1682, 0.0139], ["C", 0.3331, 0.5026, 0.0124], ["C", 0.4997, 0.8355, 0.0139], ["C", 0.4995, 0.3348, 0.0139], ["C", 0.6669, 0.6692, 0.0136], ["C", 0.8314, 0.0004, 0.0131], ["C", 0.6667, 0.1683, 0.0143], ["C", 0.8331, 0.5015, 0.014], ["C", 0.9993, 0.8355, 0.0146], ["C", 0.9996, 0.3346, 0.014], ["Si", 0.1663, 0.6666, 0.0569], ["Si", 0.3336, 0.001, 0.0569], ["Si", 0.1667, 0.1669, 0.0569], ["Si", 0.3333, 0.5005, 0.0564], ["Si", 0.5, 0.8335, 0.0569], ["Si", 0.4996, 0.3335, 0.0569], ["Si", 0.6665, 0.667, 0.0568], ["Si", 0.8326, 0.9997, 0.0566], ["Si", 0.6667, 0.1668, 0.0571], ["Si", 0.8335, 0.5002, 0.057], ["Si", 0.9996, 0.8335, 0.0572], ["Si", 0.9999, 0.3336, 0.0569], ["C", 0.1667, 0.5, 0.0713], ["C", 0.3333, 0.8333, 0.0713], ["C", 0.1667, 1.0, 0.0713], ["C", 0.3333, 0.3333, 0.0713], ["C", 0.5, 0.6667, 0.0713], ["C", 0.5, 0.1667, 0.0713], ["C", 0.6667, 0.5, 0.0713], ["C", 0.8333, 0.8333, 0.0713], ["C", 0.6667, 1.0, 0.0713], ["C", 0.8333, 0.3333, 0.0713], ["C", 0.0, 0.6667, 0.0713], ["C", 0.0, 0.1667, 0.0713], ["Si", 0.1667, 0.5, 0.1143], ["Si", 0.3333, 0.8333, 0.1143], ["Si", 0.1667, 1.0, 0.1143], ["Si", 0.3333, 0.3333, 0.1143], ["Si", 0.5, 0.6667, 0.1143], ["Si", 0.5, 0.1667, 0.1143], ["Si", 0.6667, 0.5, 0.1143], ["Si", 0.8333, 0.8333, 0.1143], ["Si", 0.6667, 1.0, 0.1143], ["Si", 0.8333, 0.3333, 0.1143], ["Si", 0.0, 0.6667, 0.1143], ["Si", 0.0, 0.1667, 0.1143], ["C", 0.1667, 0.6667, 0.1286], ["C", 0.3333, 0.0, 0.1286], ["C", 0.1667, 0.1667, 0.1286], ["C", 0.3333, 0.5, 0.1286], ["C", 0.5, 0.8333, 0.1286], ["C", 0.5, 0.3333, 0.1286], ["C", 0.6667, 0.6667, 0.1286], ["C", 0.8333, 0.0, 0.1286], ["C", 0.6667, 0.1667, 0.1286], ["C", 0.8333, 0.5, 0.1286], ["C", 0.0, 0.8333, 0.1286], ["C", 0.0, 0.3333, 0.1286], ["Si", 0.1667, 0.6667, 0.1714], ["Si", 0.3333, 0.0, 0.1714], ["Si", 0.1667, 0.1667, 0.1714], ["Si", 0.3333, 0.5, 0.1714], ["Si", 0.5, 0.8333, 0.1714], ["Si", 0.5, 0.3333, 0.1714], ["Si", 0.6667, 0.6667, 0.1714], ["Si", 0.8333, 0.0, 0.1714], ["Si", 0.6667, 0.1667, 0.1714], ["Si", 0.8333, 0.5, 0.1714], ["Si", 0.0, 0.8333, 0.1714], ["Si", 0.0, 0.3333, 0.1714], ["C", 1.0, 0.5, 0.1856], ["C", 0.1667, 0.8333, 0.1856], ["C", 0.0, 0.0, 0.1856], ["C", 0.1667, 0.3333, 0.1856], ["C", 0.3333, 0.6667, 0.1856], ["C", 0.3333, 0.1667, 0.1856], ["C", 0.5, 0.5, 0.1856], ["C", 0.6667, 0.8333, 0.1856], ["C", 0.5, 1.0, 0.1856], ["C", 0.6667, 0.3333, 0.1856], ["C", 0.8333, 0.6667, 0.1856], ["C", 0.8333, 0.1667, 0.1856], ["Si", 1.0, 0.5, 0.2286], ["Si", 0.1667, 0.8333, 0.2286], ["Si", 0.0, 0.0, 0.2286], ["Si", 0.1667, 0.3333, 0.2286], ["Si", 0.3333, 0.6667, 0.2286], ["Si", 0.3333, 0.1667, 0.2286], ["Si", 0.5, 0.5, 0.2286], ["Si", 0.6667, 0.8333, 0.2286], ["Si", 0.5, 1.0, 0.2286], ["Si", 0.6667, 0.3333, 0.2286], ["Si", 0.8333, 0.6667, 0.2286], ["Si", 0.8333, 0.1667, 0.2286], ["C", 0.1667, 0.6667, 0.2429], ["C", 0.3333, 0.0, 0.2429], ["C", 0.1667, 0.1667, 0.2429], ["C", 0.3333, 0.5, 0.2429], ["C", 0.5, 0.8333, 0.2429], ["C", 0.5, 0.3333, 0.2429], ["C", 0.6667, 0.6667, 0.2429], ["C", 0.8333, 0.0, 0.2429], ["C", 0.6667, 0.1667, 0.2429], ["C", 0.8333, 0.5, 0.2429], ["C", 0.0, 0.8333, 0.2429], ["C", 0.0, 0.3333, 0.2429], ["H", 0.1667, 0.6667, 0.2672], ["H", 0.3333, 0.0, 0.2672], ["H", 0.1667, 0.1667, 0.2672], ["H", 0.3333, 0.5, 0.2672], ["H", 0.5, 0.8333, 0.2672], ["H", 0.5, 0.3333, 0.2672], ["H", 0.6667, 0.6667, 0.2672], ["H", 0.8333, 0.0, 0.2672], ["H", 0.6667, 0.1667, 0.2672], ["H", 0.8333, 0.5, 0.2672], ["H", 0.0, 0.8333, 0.2672], ["H", 0.0, 0.3333, 0.2672], ["O", 0.3327, 0.1807, 0.9611], ["O", 0.3139, 0.807, 0.9026], ["O", 0.8207, 0.8267, 0.8994], ["Zr", 0.2116, 0.1479, 0.8081], ["Zr", 0.5226, 0.3289, 0.6885], ["Zr", 0.001, 0.6798, 0.6836], ["N", 0.7684, 0.8541, 0.7844], ["N", 0.5828, 0.4631, 0.7858], ["Zr", 0.1291, 0.6837, 0.9363], ["Zr", 0.3008, 0.0286, 0.7439], ["Zr", 0.6478, 0.6674, 0.687], ["O", 0.1114, 0.9492, 0.719], ["N", 0.3285, 0.6824, 0.9592], ["O", 0.882, 0.2173, 0.8398], ["N", 0.8283, 0.6693, 0.6631], ["O", 0.2698, 0.4855, 0.8549], ["O", 0.0224, 0.0329, 0.8381], ["O", 0.1644, 0.3246, 0.661], ["N", 0.3786, 0.1198, 0.7886], ["Zr", 0.9351, 0.8583, 0.7525], ["Zr", 0.5213, 0.3156, 0.9332], ["N", 0.2633, 0.3467, 0.7885], ["N", 0.002, 0.5057, 0.6629], ["Zr", 0.0822, 0.2783, 0.7573], ["Zr", 0.8245, 0.521, 0.8758], ["Zr", 0.8328, 0.0168, 0.6869], ["O", 0.4945, 0.9744, 0.6586], ["N", 0.5081, 0.5029, 0.9589], ["O", 0.0189, 0.5342, 0.8482], ["O", 0.8349, 0.1771, 0.9626], ["N", 0.4941, 0.664, 0.9059], ["N", 0.2254, 0.8333, 0.7711], ["Zr", 0.4926, 0.8635, 0.9319], ["Zr", 0.6933, 0.6737, 0.9345], ["Zr", 0.3341, 0.5133, 0.9373], ["O", 0.8382, 0.1676, 0.6593], ["O", 0.5746, 0.9924, 0.7756], ["N", 0.1041, 0.4925, 0.7866], ["Zr", 0.0949, 0.4242, 0.6917], ["Zr", 0.6978, 0.1429, 0.8674], ["O", 0.5021, 0.9996, 0.9629], ["O", 0.6504, 0.8243, 0.9606], ["O", 0.1638, 0.8404, 0.9638], ["O", 0.1803, 0.8286, 0.6603], ["N", 0.7902, 0.8398, 0.7213], ["Zr", 0.1628, 0.1279, 0.6884], ["O", 0.6386, 0.9707, 0.8968], ["O", 0.333, 0.3315, 0.9104], ["O", 0.8709, 0.6681, 0.7802], ["Zr", 0.7066, 0.6632, 0.8083], ["N", 0.0012, 0.5011, 0.9599], ["N", 0.8357, 0.6891, 0.847], ["O", 0.4106, 0.9746, 0.7185], ["O", 0.7488, 0.3407, 0.7832], ["Zr", 0.5521, 0.2826, 0.8131], ["O", 0.3382, 0.1744, 0.6599], ["Zr", 0.7319, 0.49, 0.7511], ["N", 0.5946, 0.5121, 0.7219], ["O", 0.8204, 0.3244, 0.8971], ["N", 0.4588, 0.6511, 0.7747], ["Zr", 0.3597, 0.0833, 0.8708], ["Zr", 0.1375, 0.1352, 0.9312], ["O", 0.6612, 0.332, 0.9633], ["O", 0.3311, 0.7407, 0.8311], ["Zr", 0.437, 0.4519, 0.8723], ["O", 0.6766, 0.844, 0.6589], ["O", 0.1537, 0.5108, 0.9101], ["O", 0.2021, 0.9214, 0.843], ["Zr", 0.9496, 0.3194, 0.9307], ["Zr", 0.615, 0.8418, 0.7503], ["O", 0.5502, 0.6279, 0.8425], ["O", 0.1625, 0.3295, 0.9614], ["O", 0.9342, 0.6411, 0.7289], ["O", 0.9484, 0.3571, 0.7305], ["Zr", 0.6561, 0.8036, 0.874], ["N", 0.0577, 0.0702, 0.7741], ["N", 0.6407, 0.4938, 0.9008], ["O", 0.0228, 0.1742, 0.7117], ["O", 0.5022, 0.7424, 0.7108], ["O", 0.7017, 0.9518, 0.8413], ["O", 0.6514, 0.2978, 0.7256], ["O", 0.7089, 0.0361, 0.7216], ["Zr", 0.3035, 0.5513, 0.808], ["O", 0.346, 0.226, 0.7212], ["O", 0.7341, 0.3623, 0.8425], ["N", 0.9971, 0.003, 0.6618], ["O", 0.0138, 0.1916, 0.9104], ["Zr", 0.2086, 0.6338, 0.8705], ["O", 0.239, 0.4284, 0.7282], ["Zr", 0.4227, 0.4663, 0.752], ["Zr", 0.9168, 0.3845, 0.8146], ["Zr", 0.3955, 0.927, 0.8048], ["O", 0.6532, 0.3156, 0.659], ["O", 0.0078, 0.0058, 0.9629], ["Zr", 0.3841, 0.8176, 0.6882], ["O", 0.1805, 0.6487, 0.7111], ["O", 0.8349, 0.6742, 0.9629], ["O", 0.3226, 0.6506, 0.6586], ["O", 0.8866, 0.1979, 0.7814], ["O", 0.5135, 0.1639, 0.9024], ["O", 0.0182, 0.6873, 0.895], ["N", 0.5071, 0.4863, 0.6625], ["Zr", 0.0128, 0.8664, 0.8663], ["Zr", 0.8691, 0.0384, 0.811], ["N", 0.3944, 0.2692, 0.8458], ["Zr", 0.739, 0.1971, 0.7469], ["Zr", 0.1045, 0.6383, 0.7542], ["N", 0.5151, 0.0825, 0.8404], ["O", 0.1671, 0.018, 0.8977]]}, "definitions": "The barrier for holes is the channel's valence edge less the insulator's, and that for electrons is the insulator's conduction edge less the channel's. By our own rule, the glass's valence edge passes over one filled level for every 20 anions, which in oxides usually puts it 0.2 to 0.7 eV under the highest, and with nitrogen can put it further. Its conduction edge passes over up to as many empty levels that are spread over fewer than ten atoms.", "run_times": ["r²SCAN and HSE06 on the channel's crystal (8 atoms): 8 s on 16 vCPUs (Intel Xeon).", "melt, quench and vibrations of the glass with PET-MAD, 6 runs (104 atoms): 971 to 1,063 s each on 4 vCPUs (Intel Xeon).", "r²SCAN relaxation of the glass in the DFT code, 6 runs (104 atoms): 170 to 737 s each on 16 vCPUs (AMD EPYC, Intel Xeon).", "levels of the glass in the DFT code, once with HSE06 and twice with dielectric-dependent PBE0, 6 runs (104 atoms): 196 to 288 s each on 16 vCPUs (AMD EPYC).", "melt and quench of the insulator on the channel with PET-MAD, 10 runs (277 atoms): 1,264 to 1,665 s each on 16 vCPUs (AMD EPYC).", "r²SCAN relaxation of the stack in the DFT code, 10 runs (373 atoms): 171 to 679 s each on 16 vCPUs (AMD EPYC, Intel Xeon)."]}